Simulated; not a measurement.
{"formula": "C12H13NO", "space_group": "P2_1", "property": "band gap", "method": {"name": "HSE06, without phonons or spin–orbit coupling, but for the values that name the coupling", "program": "dft", "known_error": ""}, "notes": ["Coordinates of k are in the reciprocal axes of the conventional cell."], "values": {"band_gap_eV": 2.77, "gap_type": "direct", "valence_top_at": "zone-boundary point k = (0, 0, 0.5)", "conduction_bottom_at": "zone-boundary point k = (0, 0, 0.5)", "least_direct_gap_eV": 2.77, "band_gap_with_spin_orbit_eV": 2.77}, "structure": {"cell": {"a": 6.902, "b": 8.247, "c": 8.263, "beta": 100.36}, "sites": [["C", "2a", 0.0132, 0, 0.1215], ["C", "2a", 0.0032, 0.1656, 0.5446], ["C", "2a", 0.0481, 0.6077, 0.7631], ["C", "2a", 0.0841, 0.1595, 0.387], ["C", "2a", 0.1236, 0.4586, 0.0204], ["C", "2a", 0.1665, 0.1394, 0.693], ["C", "2a", 0.2439, 0.6629, 0.7917], ["C", "2a", 0.2727, 0.2056, 0.3853], ["C", "2a", 0.3137, 0.518, 0.0472], ["C", "2a", 0.3302, 0.2621, 0.6905], ["C", "2a", 0.376, 0.621, 0.9322], ["C", "2a", 0.4008, 0.27, 0.529], ["H", "2a", 0.0687, 0.7832, 0.4455], ["H", "2a", 0.1137, 0.5753, 0.4595], ["H", "2a", 0.0766, 0.3763, 0.1082], ["H", "2a", 0.1078, 0.1505, 0.8068], ["H", "2a", 0.2166, 0.8398, 0.0705], ["H", "2a", 0.2244, 0.0161, 0.6882], ["H", "2a", 0.2925, 0.7395, 0.6997], ["H", "2a", 0.2786, 0.9266, 0.2595], ["H", "2a", 0.2764, 0.3839, 0.7115], ["H", "2a", 0.3313, 0.2041, 0.2721], ["H", "2a", 0.415, 0.4822, 0.1577], ["H", "2a", 0.4573, 0.2423, 0.7876], ["H", "2a", 0.5266, 0.6642, 0.951], ["O", "2a", 0.4408, 0.836, 0.481], ["N", "2a", 0.1977, 0.9341, 0.1441]], "relaxed_in": "r²SCAN+rVV10", "starting_structure": "a measured one from the Crystallography Open Database"}, "ground_state": {"method": "r²SCAN+rVV10", "program": "dft", "energy_above_hull_meV_per_atom": 151, "band_gap_eV": 2.03, "magnetic_order": "none"}, "notes_on_the_results": {"notes": ["Spin–orbit coupling doesn't change the gap in r²SCAN on this structure, and so is taken not to change HSE06's.", "The remaining notes are on the crystal's structure and ground state.", "Its volume ends 5% smaller than in the measured structure from which it began. The calculation leaves out thermal and zero-point expansion."]}, "run_times": {"this_property": ["HSE06 single point with band energies (54 atoms, 24 k-points, bands at 4 k-points): 49 s on 16 vCPUs (Intel Xeon).", "r²SCAN single point, 2 runs (54 atoms): 13 s (24 k-points) and 25 s (90 k-points) on 16 vCPUs (Intel Xeon).", "r²SCAN single point with band energies, 2 runs (54 atoms, 24 k-points): 21 s (bands at 24 k-points) and 57 s (bands at 74 k-points) on 16 vCPUs (Intel Xeon).", "r²SCAN+SOC single point with band energies (54 atoms, 24 k-points, with a search for the band edges over many further k-points): 2.0 min on 16 vCPUs (Intel Xeon).", "Together these used 76 vCPU-minutes.", "Of these, the runs added for a study of the band edges with spin–orbit coupling (methods run: r²SCAN, r²SCAN+SOC) used 63 vCPU-minutes.", "A calculation may also rest on runs that weren't added for it."]}}